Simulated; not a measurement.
{"formula": "LaAu6In", "space_group": "Pmm2", "property": "Bader charges", "method": {"name": "r²SCAN, with Bader's analysis of the density", "program": "our DFT code", "known_error": "In our tests on over 100 crystals, our DFT code's and VASP's mean charges of an element differed by 0.01 e in the median, and by about 0.3 e at most, in perchlorates, where our DFT code's match a calculation with all the electrons."}, "notes": ["Sites are numbered by element in the order of the structure's list, and are given only where an element's atoms differ by 0.05 e or more.", "A Bader charge is not an oxidation state: in a salt it's usually smaller, and in an alloy it also counts how the atoms share the space.", "Our own script averages the atoms' charges, and gives any maximum of the density on a bond between two like atoms of a non-metal or metalloid to those atoms.", "Electrons between the atoms, as in an electride, count as an atom's unless the density has a maximum there.", "The values leave out spin–orbit coupling."], "values": {"mean_charges_e": {"La": 1.77, "Au": -0.45, "In": 0.9}, "charges_of_unlike_sites_e": {"Au1": -0.42, "Au2": -0.4, "Au3": -0.42, "Au4": -0.51}, "mean_basin_volumes_Å3": {"La": 20.9, "Au": 21.7, "In": 16.7}}, "structure": {"cell": {"a": 4.366, "b": 6.654, "c": 5.777}, "sites": [["La", "1a", 0, 0, 0], ["Au", "1b", 0, 0.5, 0.0253], ["Au", "1c", 0.5, 0, 0.5718], ["Au", "2g", 0, 0.273, 0.5354], ["Au", "2h", 0.5, 0.2846, 0.2088], ["In", "1d", 0.5, 0.5, 0.7259]], "relaxed_in": "r²SCAN", "starting_structure": "a calculated one from the Alexandria database"}, "ground_state": {"method": "r²SCAN", "program": "our DFT code", "energy_above_hull_meV_per_atom": 97, "magnetic_order": "none"}, "run_times": {"this_property": ["Our DFT code, r²SCAN single point with Bader charges (8 atoms, 540 k-points): 48 s on 4 vCPUs (AMD EPYC)."]}}